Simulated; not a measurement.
{"formula": "Li3AgU3Se8", "space_group": "R-3m", "property": "electric field gradients and quadrupole couplings", "method": {"name": "r²SCAN", "program": "dft", "known_error": "In our tests on 74 crystals, none a known magnet or with a U, 83 quadrupole couplings lay typically 10% from the measured ones, but small ones can be far off, and in four salts with nearly degenerate d orbitals Fe's Mössbauer splittings were mostly 1.6 to 3 times too large."}, "notes": ["The gradients are for atoms at rest. Vzz is the tensor's principal value of largest size. A coupling is the size of eQVzz/h, for the isotope's tabulated quadrupole moment Q (Stone, IAEA, INDC(NDS)-0833, 2021). A site's number counts its element's sites in the structure's order.", "Spin–orbit coupling is left out, which can move the gradients at and beside U. In our tests it moved some heavy elements' by next to nothing, and Bi's in Bi₂Se₃ by over half.", "The gradients are those of the magnetic state, whose order, uneven filling of the orbitals or slight distortion can give a site a gradient or an asymmetry that the structure's symmetry forbids. Where it makes a site's atoms differ, the largest is given. An NQR line leaves out the hyperfine field of that order, which would split it.", "The remaining notes are on the crystal's structure and ground state.", "A partly filled 5f shell has several states in r²SCAN, and a calculation can end in one that is up to 0.1 eV per atom above the lowest, with another gap and another ranking of the magnetic orders.", "The ground state's moments on uranium are the spins alone, without the orbital moments that spin–orbit coupling brings. The real moments on uranium, and their order, may be quite different, or they may vanish.", "r²SCAN puts the filled 5f levels of uranium too high and the empty ones too low, so the real gap may be much wider than r²SCAN's.", "r²SCAN can choose the wrong magnetic order, or give one to a crystal that really has none."], "caution": "Some of these results are doubtful; see the notes after them.", "structure": {"cell": {"a": 8.133, "c": 19.415}, "sites": [["Li", "9d", 0.5, 0, 0.5], ["Ag", "3a", 0, 0, 0], ["U", "9e", 0.5, 0, 0], ["Se", "6c", 0, 0, 0.2458], ["Se", "18h", 0.162, 0.838, 0.5843]], "relaxed_in": "r²SCAN", "starting_structure": "a calculated one from the Alexandria database"}, "values": {"sites": {"Li": {"Vzz_1e21_V_per_m2": -0.013, "asymmetry": 0.98, "isotope": "7Li", "quadrupole_coupling_size_MHz": 0.012, "highest_NQR_line_MHz": 0.007}, "Ag": {"Vzz_1e21_V_per_m2": 2.32, "asymmetry": 0.0}, "U": {"Vzz_1e21_V_per_m2": null}, "Se1": {"Vzz_1e21_V_per_m2": -1.29, "asymmetry": 0.0}, "Se2": {"Vzz_1e21_V_per_m2": 2.98, "asymmetry": 0.58}}}, "ground_state": {"method": "r²SCAN", "program": "dft", "energy_above_hull_meV_per_atom": 44, "magnetic_order": "antiferromagnetic"}, "notes_on_the_results": {"notes": ["In 10²¹ V/m², Vzz comes out as −4.19 (asymmetry 0.89) at U. That isn't given as a value, since the f shell may be partly filled, and this calculation can't be relied on for which of its orbitals are filled.", "Where the asymmetry is near 1, Vzz's sign and axis say little.", "The remaining notes are on the crystal's structure and ground state.", "The ground state's band edges weren't searched for again with spin–orbit coupling, so its gap with that may be too wide."]}, "run_times": {"this_property": ["r²SCAN single point with electric field gradients (30 atoms, 64 k-points, spin-polarised): 83 s on 16 vCPUs (Intel Xeon)."]}}